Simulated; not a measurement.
{"formula": "BiCrTe2", "space_group": "R-3m", "property": "orbital make-up of the electronic states", "method": {"name": "r²SCAN+rVV10, with Löwdin's projections of the states", "program": "our DFT code", "known_error": "In our tests on 61 crystals, our DFT code and VASP agreed within 0.05 eV on a centre and 1 point on a share nine times in ten, but another choice of orbitals often changes a share by 10 to 60% of itself, and typically moves a centre by 0.1 eV, or by 0.3 for an early metal's d and 0.7 for a metal's p."}, "notes": ["Our DFT code projects the states on free atoms' orbitals, made orthogonal by Löwdin's method, and our own script averages over energy, so counts and shares are approximate.", "A shell's centre is the mean energy of the middle 80% of its filled states, over all its element's atoms, and its marks are the means around their 10% and 90% points. Its count includes its share of the bonds, so a formally empty shell has one too.", "Energies are from the Fermi level, and states are counted down to −17 eV. A shell may have gaps between its marks, so its centre is a mean and needn't be a level. Weight in a distant band can pull a mark far out, and the centre too.", "Densities of states are of both spins, and are converged to about 5%, except beside narrow peaks and in dips. Those at the Fermi level are averaged over about 0.1 eV, so beside a steep edge they take in its tail.", "The rest of the states lies in shells that aren't named, such as most elements' outer s, or in no orbital, as between the atoms. Most metals' empty p shells aren't projected on, so their neighbours' counts and shares take in part of that weight.", "These states are calculated without spin–orbit coupling, which would split Bi 6p and Te 5p.", "The remaining notes are on the crystal's structure and ground state.", "r²SCAN+rVV10 can give a metal moments that are too large, or that the real one lacks, and can choose the wrong order."], "caution": "The crystal's structure or ground state is in some doubt; see the notes after the results.", "values": {"filled_shells": {"Bi 6s": {"electrons_per_atom": 2.0, "centre_eV": -10.88, "lower_mark_eV": -12.3, "upper_mark_eV": -7.4}, "Bi 6p": {"electrons_per_atom": 2.9, "centre_eV": -2.47, "lower_mark_eV": -6.2, "upper_mark_eV": -0.6}, "Cr 3d": {"electrons_per_atom": 4.9, "centre_eV": -2.45, "lower_mark_eV": -4.7, "upper_mark_eV": -1.3}, "Te 5s": {"electrons_per_atom": 1.8, "centre_eV": -11.54, "lower_mark_eV": -12.6, "upper_mark_eV": -8.6}, "Te 5p": {"electrons_per_atom": 4.4, "centre_eV": -3.13, "lower_mark_eV": -5.1, "upper_mark_eV": -1.1}}, "states_at_the_fermi_level_per_eV_per_atom": 0.28, "mean_states_per_eV_per_atom_in_ranges_from_the_fermi_level": {"−1.5 to 0 eV": 0.49, "−0.3 to 0 eV": 0.29, "0 to 0.3 eV": 0.27, "0 to 1.5 eV": 0.55}, "shares_at_the_fermi_level_percent": {"Bi 6p": 49, "Te 5p": 37, "Cr 3d": 9, "Bi 6s": 1, "Te 5s": 1, "the rest": 3}, "states_at_the_fermi_level_per_eV_per_atom_of_its_element": {"Bi 6s": 0.015, "Bi 6p": 0.55, "Cr 3d": 0.1, "Te 5s": 0.004, "Te 5p": 0.21}}, "structure": {"cell": {"a": 3.83, "c": 27.826}, "sites": [["Bi", "3a", 0, 0, 0], ["Cr", "3b", 0, 0, 0.5], ["Te", "6c", 0, 0, 0.1114]], "relaxed_in": "r²SCAN+rVV10", "starting_structure": "a calculated one from the Alexandria database"}, "ground_state": {"method": "r²SCAN+rVV10", "program": "our DFT code", "energy_above_hull_meV_per_atom": 106, "magnetic_order": "antiferromagnetic", "kind_of_order_is_decided_in_this_method": false}, "notes_on_the_results": {"notes": ["Within 1.5 eV of the Fermi level the density of states, per eV and atom and averaged over about 0.1 eV, is highest (0.87) at the lower end of that range. Within 1.5 eV of the Fermi level it is lowest (0.26) at +0.30 eV.", "The remaining notes are on the crystal's structure and ground state.", "The magnetic order is undecided, since the lowest states are too close to rank with confidence."]}, "run_times": {"this_property": ["Our DFT code, r²SCAN+rVV10 single point with density of states (16 atoms, 11×11×11 k-mesh, 20×20×20 k-mesh for the density of states, spin-polarised): 10 min on 16 vCPUs (Intel Xeon)."]}}